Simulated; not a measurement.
{"material": "amorphous SiZrO₄ on Si", "family": "amorphous insulators on silicon, germanium and other cubic channels", "design": {"channel": "Si", "host": "Si", "guest": "Zr", "share": 0.5, "nitrogen": 0}, "what": "band alignment of amorphous SiZrO₄ and Si(001), as the mean of 10 stacks", "method": "A stack is periodic, with two abrupt interfaces on Si(001), and has no native oxide, interlayer, hydrogen or fixed charge. The insulator has just enough extra anions to take the electrons of the faces' cut bonds. The insulator was melted and quenched between the faces by the learned potential PET-MAD, with every mass set to 25 u, under restraints that keep the channel whole, its back bonds free of anions, the anions apart and the film unpolarised. Then r²SCAN relaxed it for up to about eight steps at one k-point, with the channel's inner planes held, and lined up the two sides by the potentials at their atoms. The insulator's edges are medians over 6 cells of the glass alone, which PET-MAD quenched and r²SCAN relaxed. They are from PBE0 with 1/ε∞ of exact exchange, in one snapshot of PET-MAD's zero-point and 300 K vibrations. The channel's edges are HSE06's at r²SCAN's lattice, with the valence edge raised as spin–orbit coupling raises r²SCAN's. The code is our DFT code, but for the channel's lattice and spin–orbit shift and the glass's ε∞, which are VASP's. The optical permittivity is from r²SCAN in VASP.", "check_against_measurements": {"summary": "This method failed its check, against internal photoemission from one group on 12 channels and photoemission from seven groups on silicon. Between channels, a change in the insulator's conduction edge over the channel's valence edge was 0.68 eV off (root mean square), where 0.5 was allowed and predicting no change gives 0.70. A change of insulator was 0.69 eV off for electrons, against 0.64, and 0.87 for holes, against 0.92. Without silica, both were about twice as far off as predicting no change. Against internal photoemission, the conduction edges of insulators other than silica lay 0.5 eV too low on silicon, on average, and 0.5 eV too high on germanium. Barriers for holes were 0.7 eV too high on average, and Al₂O₃'s and HfO₂'s on silicon 0.9 to 2.3 eV too high. Nine of the alloy channels weren't compared, SiGe among them. The channel's gap, which the barrier for electrons subtracts, is unchecked, as are the density, the permittivity and the bonds.", "properties": {}}, "caveats": ["The potential feels no long-range field, and it sets where the ions near the interface end up, and so the interface's dipole. Melting eight pairs again in r²SCAN moved their mean barriers by up to 0.7 eV, and the standard errors leave that out.", "A stack has a gap if r²SCAN gives it over 0.3 eV at its one k-point. The others are averaged in, and the mean is unsound if they are the majority.", "By our own rule, a cell is partly crystallised if its cations' strongest Bragg peak is over half a perfect crystal's. Glassy ones have 0.15 to 0.4 of it, and some lie between.", "The hybrid's gaps of these glasses can miss those of real films by about 2 eV either way. Silica's is 9.9 eV against a measured 8.9 (Afanas'ev and Stesmans, 2000)."], "against_photoemission": "This very pair wasn't compared. In the check's Si₀.₆Hf₀.₄O₂ on Si, the insulator's conduction edge over the channel's valence edge is 0.28 eV above one group's measured value, and the barrier for holes is 1.22 eV above one group's measured value. In the check's SiO₂ on Si, the insulator's conduction edge over the channel's valence edge is 0.11 eV below the median of 3 series of measurements (whose values span 0.2 eV), and the barrier for holes is 1.13 eV above the median of 5 series of measurements (whose values span 0.5 eV). In the check's ZrO₂ on Si, the insulator's conduction edge over the channel's valence edge is 0.57 eV below the median of 3 series of measurements (whose values span 1.0 eV), and the barrier for holes is 0.30 eV above the median of 3 series of measurements (whose values span 0.6 eV). This design may miss by another amount.", "percent_of_stacks_with_a_gap": 90.0, "channel_gap_ev": 1.117, "values": {"electron_barrier_ev": 1.685, "hole_barrier_ev": 4.507, "insulator_gap_ev": 7.309, "density_g_cm3": 3.39, "optical_permittivity": 2.972}, "standard_errors_of_sampling": {"electron_barrier_ev": 0.126, "hole_barrier_ev": 0.126, "insulator_gap_ev": 0.069, "density_g_cm3": 0.049, "optical_permittivity": 0.041}, "standard_deviation_between_stacks_ev": 0.373, "with_the_glass_edges_from": {"r2scan": {"electron_barrier_ev": 0.704, "hole_barrier_ev": 2.915}, "hse06": {"electron_barrier_ev": 1.063, "hole_barrier_ev": 3.685}, "dielectric_dependent_pbe0_at_rest": {"electron_barrier_ev": 1.747, "hole_barrier_ev": 4.632}}, "partly_crystallised_but_counted_with_the_rest": {"stacks": "0 of 10", "cells_of_the_glass": "0 of 6"}, "definitions": "The barrier for holes is the channel's valence edge less the insulator's, and that for electrons is the insulator's conduction edge less the channel's. By our own rule, the glass's valence edge passes over one filled level for every 20 anions, which in oxides usually puts it 0.2 to 0.7 eV under the highest, and with nitrogen can put it further. Its conduction edge passes over up to as many empty levels that are spread over fewer than ten atoms.", "run_times": ["r²SCAN and HSE06 on the channel's crystal in our DFT code (8 atoms): 26 s on 16 vCPUs (Intel Xeon).", "melt, quench and vibrations of the glass with PET-MAD, 6 runs (108 atoms): 3,154 to 3,234 s each on 4 vCPUs (AMD EPYC).", "r²SCAN relaxation of the glass in our DFT code, 6 runs (108 atoms): 109 to 678 s each on 16 vCPUs (AMD EPYC, Intel Xeon).", "levels of the glass in our DFT code, once with HSE06 and twice with dielectric-dependent PBE0, 6 runs (108 atoms): 219 to 726 s each on 16 vCPUs (AMD EPYC, Intel Xeon).", "melt and quench of the insulator on the channel with PET-MAD, 10 runs (224 atoms): 966 to 2,004 s each on 16 vCPUs (AMD EPYC, Intel Xeon).", "r²SCAN relaxation of the stack in our DFT code, 10 runs (224 atoms): 88 to 419 s each on 16 vCPUs (AMD EPYC, Intel Xeon)."]}